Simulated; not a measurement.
{"formula": "PdZrF6", "space_group": "R-3", "property": "phonon spectrum", "method": {"name": "harmonic phonons by finite displacements in r²SCAN", "program": "The DFT code for the forces and phonopy 4.13 for the interpolation, with our own scripts for the force constants and sums", "known_error": "In our tests of r²SCAN on magnetic insulators, mostly with a U, the highest optical frequency at Γ, without any longitudinal shift, was typically 1% from the measured one and at worst 35% (17 crystals), and the entropy, which lacks the spins' part, up to 22% too low (4)."}, "notes": ["The force constants are from frozen waves at 8 distinct wavevectors, on a superlattice that is at least 10 Å across.", "Its magnetic state has less symmetry than its space group, as has any distortion that comes with it, which can split modes, and where it makes two kinds of one named point, the softer is listed.", "The LO–TO splitting is from Born charges and ε∞ found by perturbation theory with PBEsol+U, on the crystal as relaxed in PBEsol+U, with a U of 3.5 eV on Pd, so the longitudinal modes and the highest frequency are less sure than the rest.", "The optical frequencies at Γ are without the shift of the longitudinal modes.", "The sums over the modes are given whether or not the crystal survives to each temperature, and leave out anharmonicity, thermal expansion and the spins' part.", "An instability between the calculated wavevectors could be missed, as could a weak one to a uniform strain.", "The Debye temperature is that of a Debye spectrum with the same mean frequency, and can lie far from the usual one, which rests on the sound waves.", "The dispersion's lines are in the reciprocal axes of the conventional cell, and run from Γ up to the wave that doubles the primitive cell. A point with * is interpolated, which is least sure for the lowest branches, and can make a real mode imaginary. At ζ = 0 the longitudinal modes have their shift for that direction. The moments make some equivalent directions unlike. Each line is only one of those, and its indices don't say which.", "Wavevectors q are in the reciprocal axes of the conventional cell.", "The remaining notes are on the crystal's structure and ground state.", "r²SCAN can choose the wrong magnetic order, or give one to a crystal that really has none."], "caution": "The crystal's structure or ground state is in some doubt; see the notes after the results.", "structure": {"cell": {"a": 5.379, "c": 14.744}, "sites": [["Pd", "3a", 0, 0, 0], ["Zr", "3b", 0, 0, 0.5], ["F", "18f", 0.0121, 0.3808, 0.2461]], "relaxed_in": "r²SCAN", "starting_structure": "a calculated one from the Materials Project"}, "values": {"has_imaginary_modes": false, "highest_frequency_cm-1": 633, "optical_frequencies_at_gamma_cm-1": [102, 102, 131, 131, 147, 159, 159, 180, 190, 230, 252, 252, 280, 280, 282, 468, 468, 472, 477, 477, 618], "highest_longitudinal_frequency_at_gamma_cm-1": 633, "frequencies_at_zone_boundary_cm-1": {"q = (0, 1/2, 1)": [47, 49, 76, 105, 108, 110, 122, 138, 152, 158, 180, 198, 205, 238, 258, 287, 296, 323, 473, 474, 478, 485, 561, 603], "q = (1/2, 0, 1/2)": [72, 74, 85, 86, 100, 115, 124, 139, 152, 177, 188, 215, 228, 244, 254, 270, 280, 290, 476, 478, 478, 478, 607, 609], "q = (0, 0, 3/2)": [80, 80, 88, 88, 100, 108, 138, 138, 164, 164, 186, 196, 244, 244, 268, 272, 272, 276, 474, 474, 477, 477, 613, 626]}, "dispersion_cm-1": {"(ζ, 0, 0)": {"ζ = 0": [0, 0, 0, 102, 102, 131, 134, 147, 159, 172, 179, 190, 230, 252, 252, 280, 282, 297, 468, 472, 477, 477, 618, 623], "ζ = 3/8*": [49, 58, 74, 92, 110, 118, 123, 137, 157, 167, 187, 205, 223, 248, 255, 272, 283, 298, 472, 474, 479, 481, 603, 612], "ζ = 3/4*": [56, 71, 80, 98, 104, 118, 132, 142, 156, 159, 183, 200, 232, 246, 258, 267, 282, 302, 468, 472, 477, 487, 604, 610], "ζ = 9/8*": [57, 66, 76, 96, 105, 120, 134, 143, 157, 159, 181, 202, 235, 250, 253, 273, 283, 289, 469, 470, 480, 481, 612, 619], "ζ = 3/2": [47, 49, 76, 105, 108, 110, 122, 138, 152, 158, 180, 198, 205, 238, 258, 287, 296, 323, 473, 474, 478, 485, 561, 603]}, "(ζ, ζ, 0)": {"ζ = 0": [0, 0, 0, 102, 102, 131, 134, 147, 159, 172, 179, 190, 230, 252, 252, 280, 282, 297, 468, 472, 477, 477, 618, 623], "ζ = 1/6*": [30, 50, 56, 98, 104, 125, 129, 143, 150, 167, 184, 210, 227, 241, 265, 269, 276, 301, 468, 473, 479, 482, 610, 615], "ζ = 1/4*": [48, 76, 76, 96, 98, 115, 123, 138, 149, 175, 190, 209, 224, 236, 255, 270, 284, 305, 470, 472, 479, 484, 598, 610], "ζ = 1/3*": [62, 74, 80, 92, 106, 114, 118, 130, 151, 173, 191, 196, 220, 243, 246, 273, 297, 311, 468, 476, 477, 486, 584, 605], "ζ = 1/2": [47, 49, 76, 105, 108, 110, 122, 138, 152, 158, 180, 198, 205, 238, 258, 287, 296, 323, 473, 474, 478, 485, 561, 603]}, "(0, 0, ζ)": {"ζ = 0": [0, 0, 0, 102, 102, 131, 131, 147, 159, 159, 190, 206, 230, 252, 252, 280, 280, 287, 468, 468, 477, 477, 618, 633], "ζ = 3/8*": [26, 26, 30, 102, 102, 132, 132, 144, 159, 159, 186, 210, 232, 251, 251, 278, 278, 287, 467, 467, 479, 479, 618, 632], "ζ = 3/4*": [49, 49, 58, 101, 101, 134, 135, 136, 159, 160, 182, 208, 243, 249, 249, 275, 275, 286, 467, 467, 481, 481, 616, 629], "ζ = 9/8*": [68, 68, 83, 95, 96, 122, 137, 137, 162, 162, 183, 201, 246, 246, 258, 272, 272, 282, 470, 470, 480, 480, 613, 627], "ζ = 3/2": [80, 80, 88, 88, 100, 108, 138, 138, 164, 164, 186, 196, 244, 244, 268, 272, 272, 276, 474, 474, 477, 477, 613, 626]}}, "density_of_states": {"bin_width_cm-1": 40, "percent_of_modes": [1, 10, 14, 13, 10, 7, 12, 8, 0, 0, 0, 12, 5, 0, 2, 6]}, "mean_frequency_cm-1": 257, "mean_frequency_by_element_cm-1": {"Pd": 163, "Zr": 235, "F": 277}, "debye_temperature_of_the_mean_frequency_K": 494, "widest_gap_cm-1": 143, "branch_groups": [{"branches": 18, "range_cm-1": [0, 323], "kinetic_energy_percent": {"F": 71, "Pd": 16, "Zr": 13}}, {"branches": 4, "range_cm-1": [466, 487], "kinetic_energy_percent": {"F": 86, "Zr": 13}}, {"branches": 2, "range_cm-1": [561, 633], "kinetic_energy_percent": {"F": 92}}], "zero_point_energy_meV_per_atom": 47.9, "vibrational_free_energy_meV_per_atom": {"50 K": 47, "100 K": 44, "200 K": 30, "298 K": 6, "600 K": -107, "1000 K": -315}, "vibrational_entropy_J_per_K_mol_atoms": {"50 K": 2.9, "100 K": 8.8, "200 K": 19.4, "298 K": 27.4, "600 K": 43.3, "1000 K": 55.7}, "isochoric_heat_capacity_J_per_K_mol_atoms": {"50 K": 5.5, "100 K": 11.9, "200 K": 18.5, "298 K": 21.3, "600 K": 23.9, "1000 K": 24.5}, "isochoric_specific_heat_at_298_K_J_per_g_K": 0.547, "mean_on_site_force_constant_N_per_m": {"Pd": 224, "Zr": 449, "F": 119}, "rms_displacement_along_one_axis_at_298_K_Å": {"Pd": 0.102, "Zr": 0.101, "F": 0.145}, "rms_displacement_along_one_axis_at_0_K_Å": {"Pd": 0.039, "Zr": 0.038, "F": 0.071}, "rms_displacement_by_axis_at_298_K_Å": {"Pd": {"c": 0.092, "perpendicular to c": 0.107}, "Zr": {"c": 0.09, "perpendicular to c": 0.107}, "F": {"c": 0.144, "perpendicular to c": 0.146}}}, "ground_state": {"method": "r²SCAN", "program": "dft", "energy_above_hull_meV_per_atom": 40, "magnetic_order": "antiferromagnetic"}, "notes_on_the_results": {"notes": ["The zone's boundary is listed only where a wave doubles the cell. The softest mode there has 43% of its kinetic energy on Pd, 29% on F and 28% on Zr.", "The forces are those of its calculated antiferromagnetic order at 0 K.", "The remaining notes are on the crystal's structure and ground state.", "Without a U, the gap in r²SCAN of a compound with moments on an open d shell can be several times too narrow."]}, "run_times": {"this_property": ["r²SCAN single point, 124 runs (spin-polarised): from 14 s (16 atoms, 96 k-points) to 85 s (32 atoms, 48 k-points) on 16 vCPUs (AMD EPYC), summing to 80 min.", "PBEsol+U single point (16 atoms, 48 k-points, spin-polarised): 16 s on 4 vCPUs (AMD EPYC).", "PBEsol+U single point (16 atoms, 168 k-points, spin-polarised): 18 s on 16 vCPUs (AMD EPYC).", "PBEsol+U relaxation (16 atoms, 48 k-points, spin-polarised, 8 steps): 18 s on 16 vCPUs (AMD EPYC).", "PBEsol+U single point with band energies, 2 runs (16 atoms, 168 k-points, spin-polarised): 24 s (bands at 146 k-points) and 28 s (bands at 95 k-points) on 16 vCPUs (AMD EPYC).", "PBEsol+U DFPT permittivity and Born charges with their ground state (16 atoms, 60 k-points, spin-polarised): 2.8 min on 16 vCPUs (AMD EPYC).", "phonopy, phonon spectrum and thermal properties from given force constants (8 atoms): 3 s on 4 vCPUs (AMD EPYC).", "phonopy, phonon density of states from given force constants (8 atoms): 2 s on 4 vCPUs (AMD EPYC).", "phonopy, phonon dispersion from given force constants (8 atoms): 2 s on 4 vCPUs (AMD EPYC).", "Together these used 22 vCPU-hours."]}}